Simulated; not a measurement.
{"formula": "PrBi", "space_group": "Fm-3m", "property": "relaxed structure and formation energy", "method": {"name": "r²SCAN+rVV10", "program": "our DFT code", "known_error": "On compounds with a large volume per atom in our tests, it missed measured formation enthalpies by 0.06 eV per atom and volumes by 1.7% on average. Its competing phases and elements may have used one too. Put on one zero, their energies agreed within 0.13 meV per atom in nine of ten, but about one magnetic run in fifty ended in another state."}, "notes": ["A learned potential took the relaxation's first steps, and DFT finished it. No distortion of lower symmetry was looked for, except any that an order of spins or orbitals brings, so the crystal may be unstable against one.", "The values with spin–orbit coupling rest on a further run, with no atom moved. All the others leave it out. In our tests on six compounds, our DFT code and VASP differed by 0.01 eV per atom on average in the coupling's effect on the formation energy. The coupling's change in the states at the Fermi level is from a coarse mesh of k-points, which in our tests left it up to 0.06 per eV per atom off.", "The hull is built from a list of measured and predicted phases of these elements, in the same method. Most of those were relaxed by a learned potential and then loosely by DFT, which in a few left the potential's cell as it was.", "The states at the Fermi level are averaged over about 0.1 eV.", "The formation energy is relative to double hcp Pr and rhombohedral Bi.", "Pr is calculated as trivalent, with its 4f electrons held in the core, so their moment and levels are left out. Its PAW file is pslibrary's, regenerated with an added f projector that was set by agreement with VASP.", "Holding 4f in the core leaves false steps in formation energy from one lanthanide to the next. The energy above the hull mostly cancels these steps. A frozen 4f shell overstates the lanthanides' contraction. In our r²SCAN tests against measured cells, insulators' volumes were typically 2% too large with Pr or Nd and 1 to 2% too small with Dy to Tm, against 0.5% too large with Y, La or Lu.", "Its values with spin–orbit coupling are our DFT code's without it, plus the changes that VASP finds in r²SCAN, since our DFT code can't add it with our PAW files that hold 4f electrons in the core."], "values": {"formation_energy_eV_per_atom": -1.219, "energy_above_hull_meV_per_atom": 0, "band_gap_eV": 0.0, "states_at_fermi_level_per_eV_per_atom": 0.12, "unenhanced_sommerfeld_coefficient_mJ_per_K2_per_mol_of_atoms": 0.28, "density_g_per_cm3": 8.38, "volume_Å3_per_atom": 34.66, "magnetic_order_without_4f_moments": "none", "formation_energy_with_spin_orbit_eV_per_atom": -1.204, "band_gap_with_spin_orbit_eV": 0.0, "states_at_fermi_level_with_spin_orbit_per_eV_per_atom": 0.17, "dimensions_of_bonding": 3, "is_polar": false, "nearest_neighbours_Å": {"Pr–Bi": 3.26}, "neighbours": {"Pr": "6 Bi at 3.26 Å [octahedron]", "Bi": "6 Pr at 3.26 Å [octahedron]"}, "lowest_mixture_of_other_formulas": [{"formula": "Pr4Bi3", "space_group": "I-43d", "share_of_atoms": 0.7, "formation_energy_eV_per_atom": -1.057, "structure_is_from": "the Materials Project"}, {"formula": "PrBi2", "space_group": "Cmce", "share_of_atoms": 0.3, "formation_energy_eV_per_atom": -0.803, "structure_is_by_analogy": true}], "energy_above_that_mixture_meV_per_atom": -239}, "measured": ["Measured at an unlisted temperature: a = 6.448 Å (Wyckoff, Crystal Structures, volume 1, 1963; COD 9008699). That cell is probably in the old kX units, and so may be 0.2% too short. The relaxed volume is 3.4% larger.", "Measurements find no magnetic order, at 4.2 K, by magnetic susceptibility (Guertin et al., Physical Review B, 1975). The calculation holds the 4f electrons of Pr in the core, and so leaves out their moments.", "The measured melting point is about 2070 K (quoted by Wikipedia).", "Measured: formation enthalpy -47.8 kcal/mol (NaCl type).", "Measured: formation enthalpy -47.8 kcal/mol, or -1.04 eV/atom (NaCl type)."], "structure": {"cell": {"a": 6.521}, "sites": [["Pr", "4a", 0, 0, 0], ["Bi", "4b", 0.5, 0.5, 0.5]], "relaxed_in": "r²SCAN+rVV10", "before_relaxation": {"source": "a measured one from the Crystallography Open Database", "space_group": "Fm-3m", "cell": {"a": 6.448}, "sites": [["Pr", "4a", 0, 0, 0], ["Bi", "4b", 0.5, 0.5, 0.5]]}}, "notes_on_the_results": {"notes": ["Learned potentials relaxed some other structures of this formula and put them higher, and DFT didn't calculate them. The nearest are in space groups P4/mmm and Pm-3m, and are estimated to lie about 270 and 295 meV per atom higher.", "The relaxed crystal is itself among the listed phases, one from the Materials Project, and the Materials Project or the COD lists a sample in its space group.", "No lower state came from starting with parallel spins.", "Its electrons could fill whole bands, but these overlap the next by at least 0.99 eV."]}, "run_times": {"relaxation_and_ground_state": ["The learned potential PET-OMat, first guess at the structure, which DFT may not use (2 atoms): 7 s on 4 vCPUs (Intel Xeon).", "Our DFT code, r²SCAN+rVV10 single point, 4 runs (2 atoms): from 5 s to 6 s (both of those: 9×9×9 k-mesh, spin-polarised, light settings) on 4 vCPUs (AMD EPYC), summing to 22 s.", "Our DFT code, r²SCAN+rVV10 relaxation, 2 runs (2 atoms): 7 s (11×11×11 k-mesh, 4 steps) and 8 s (15×15×15 k-mesh, 3 steps) on 4 vCPUs (AMD EPYC).", "Our DFT code, r²SCAN+rVV10 single point with band energies (2 atoms, 9×9×9 k-mesh, bands at 108 k-points): 5 s on 4 vCPUs (AMD EPYC)."]}}